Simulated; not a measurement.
{"formula": "TlAsS2", "space_group": "P2_1/c", "property": "relaxed structure and ground state", "method": {"name": "r²SCAN", "program": "ABINIT 10.8.3", "in_general": "The crystal is relaxed with density functional theory in ABINIT, a plane-wave PAW code, using r²SCAN, a meta-GGA functional, with spin. DFT starts from a learned potential's guess (PET-MAD or PET-OMat) where that lies near the starting structure, and from the starting structure too where the guess goes far. A few collinear magnetic orders are tried wherever a moment survives, and the relaxation keeps the starting symmetry unless such an order lowers it. All this is at 0 K, for perfectly ordered crystals, without zero-point energy, spin–orbit coupling, a Hubbard U or long-range dispersion forces. ABINIT's PAW files are the JTH set, which was made with PBE.", "caveats": ["Spin–orbit coupling, which is left out, may narrow this gap. In our tests on 202 insulators with thallium, pooled over methods from PBE and r²SCAN to hybrids and G₀W₀, it took 0.15 eV off the gap in the median, and up to 1.0."]}, "values": {"volume_Å3_per_atom": 27.16, "density_g_per_cm3": 5.25, "formation_energy_eV_per_atom": -0.339, "band_gap_eV": 1.93, "least_direct_gap_eV": 2.02, "magnetic_order": "none"}, "structure": {"cell": {"a": 6.209, "b": 11.498, "c": 12.592, "beta": 104.79}, "sites": [["Tl", "4e", 0.1613, 0.1819, 0.0549], ["Tl", "4e", 0.266, 0.5586, 0.8948], ["As", "4e", 0.228, 0.6633, 0.1975], ["As", "4e", 0.4662, 0.0909, 0.8607], ["S", "4e", 0.19, 0.5594, 0.6499], ["S", "4e", 0.2722, 0.0373, 0.6833], ["S", "4e", 0.2801, 0.6846, 0.3745], ["S", "4e", 0.4249, 0.2115, 0.3287]], "relaxed_in": "r²SCAN", "starting_structure": "a measured one from the Crystallography Open Database", "before_relaxation": {"space_group": "P2_1/c", "cell": {"a": 6.114, "b": 11.313, "c": 12.296, "beta": 104.21}, "sites": [["Tl", "4e", 0.1628, 0.1879, 0.0523], ["Tl", "4e", 0.2644, 0.5557, 0.8989], ["As", "4e", 0.227, 0.6649, 0.1948], ["As", "4e", 0.466, 0.0863, 0.8647], ["S", "4e", 0.188, 0.557, 0.651], ["S", "4e", 0.271, 0.039, 0.683], ["S", "4e", 0.285, 0.689, 0.378], ["S", "4e", 0.425, 0.212, 0.333]]}}, "measured": ["Measured at an unlisted temperature: a = 6.114 Å, b = 11.313 Å, c = 12.296 Å and β = 104.21° (Balić-Žunić et al., Neues Jahrbuch für Mineralogie, Abhandlungen 168, 213, 1995; COD 9011731). The relaxed volume is 5.4% larger. In the measured cell, the relaxed fractional coordinates put every atom within 0.08 Å of its measured place."], "notes_on_the_results": {"notes": ["Relaxed TlAsS₂: space group P2_1/c, 32 atoms in the primitive cell, 27.16 Å³ per atom, 5.25 g/cm³", "Neighbours: Tl1 has 6 S at 3.01 to 3.60 Å [1 more S at 3.83 Å]. Tl2 has 5 S at 2.97 to 3.43 Å and 1 Tl at 3.65 Å [1 more S at 3.79 Å]. As1 and As2 have 3 S at 2.18 to 2.34 Å [AsS₃ trigonal pyramid]. S1 and S3 have 1 As at 2.18 to 2.20 Å and 3 Tl at 2.97 to 3.35 Å. S2 has 2 As at 2.33 and 2.34 Å (103° apart) and 3 Tl (1 at 3.24, 1 at 3.27 and 1 at 3.60 Å). S4 has 2 As at 2.31 and 2.33 Å (101° apart) and 2 Tl at 3.43 Å. The shortest Tl–As distance is 3.61 Å.", "DFT ends in this structure both from the starting structure and from a learned potential's guess.", "Formation energy: −0.339 eV per atom, from hcp Tl (space group P6_3/mmc), black As (space group Cmce, not its usual form) and orthorhombic S₈ (space group Fddd).", "Magnetism: no moments survive from a start with parallel spins.", "Band gap (r²SCAN): 1.93 eV, indirect, from a point near k = (0.43, 0, −0.51) to Γ. The least direct gap is 2.02 eV, at the zone-boundary point k = (0.5, 0, 0). Spin–orbit coupling, which is left out, may narrow this gap. In our tests on 202 insulators with thallium, pooled over methods from PBE and r²SCAN to hybrids and G₀W₀, it took 0.15 eV off the gap in the median, and up to 1.0. Here k is in the reciprocal axes of the conventional cell."]}, "run_times": {"this_calculation": ["The learned potential PET-MAD, first guess at the structure, which DFT may not use (32 atoms): 12 s on 4 vCPUs (Intel Xeon).", "ABINIT, r²SCAN single point, 2 runs (32 atoms, 6 k-points, spin-polarised, light settings): 13 to 19 min each on 16 vCPUs (Intel Xeon).", "The learned potential PET-OMat, finite-difference Hessian to precondition DFT's relaxation, 3 runs (32 atoms): 11 to 17 s each on 4 vCPUs (Intel Xeon), summing to 44 s.", "ABINIT, r²SCAN relaxation, 3 runs (32 atoms): from 41 min (6 k-points, 5 steps) to 58 min (24 k-points, 3 steps) on 16 vCPUs (Intel Xeon), summing to 2.5 h.", "ABINIT, r²SCAN single point with band energies (32 atoms, 12 k-points, bands at 120 k-points): 63 min on 16 vCPUs (AMD EPYC).", "Together these used 66 vCPU-hours."]}}